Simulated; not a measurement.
{"formula": "CsAgUTe3", "space_group": "Cmcm", "property": "surface energy and band edges", "of": {"face": "(0 2 1)", "terminations": ["Cs, with half a plane of Te at 0.32 Å and U at 1.72 Å beneath it as cut", "Ag, with half a plane of Te at 0.23 Å and Te at 1.38 Å beneath it as cut"]}, "method": {"name": "r²SCAN+rVV10 on a slab", "program": "dft"}, "notes": ["The cut isn't flat, but goes round some atoms.", "The cut breaks 11.0 Cs–Te (3.80 to 3.97 Å), 1.6 Ag–Te (2.77 Å) and 1.6 U–Te (3.07 Å) bonds per nm², for the two new faces together.", "The slab's two sides differ, so its energy and stress are their means, and any pair of numbers is in the order of the terminations.", "The slab is bare and stoichiometric. A learned potential (PET-OMat) chose its cut.", "The values leave out spin–orbit coupling.", "The remaining notes are on the crystal's structure and ground state.", "A partly filled 5f shell has several states in r²SCAN, and a calculation can end in one that is up to 0.1 eV per atom above the lowest, with another gap and another ranking of the magnetic orders.", "The ground state's moments on uranium are the spins alone, without the orbital moments that spin–orbit coupling brings. The real moments on uranium, and their order, may be quite different, or they may vanish.", "With moments on an open 5f shell, the gap in r²SCAN+rVV10 was typically one to two thirds of HSE06's in our tests, both without spin–orbit coupling, which may narrow them.", "With spin–orbit coupling a gap in r²SCAN+rVV10 is usually too narrow, so it needn't be nearer the real one than the gap without.", "r²SCAN+rVV10 can choose the wrong magnetic order, or give one to a crystal that really has none."], "caution": "Some of these results are doubtful; see the notes after them.", "structure": {"cell": {"a": 4.455, "b": 16.588, "c": 11.584}, "sites": [["Cs", "4c", 0, 0.2522, 0.25], ["Ag", "4c", 0, 0.5405, 0.25], ["U", "4a", 0, 0, 0], ["Te", "4c", 0, 0.938, 0.25], ["Te", "8f", 0, 0.3738, 0.5452]], "relaxed_in": "r²SCAN+rVV10", "starting_structure": "a calculated one from the Open Quantum Materials Database", "slab": {"atoms": 72, "thickness_A": 20.2, "surface_cell": {"a": 8.91, "b": 14.42, "gamma": 98.9}}}, "values": {"mean_surface_energy_J_per_m2": null, "ionisation_energy_eV": null, "electron_affinity_eV": null}, "ground_state": {"method": "r²SCAN+rVV10", "program": "dft", "energy_above_hull_meV_per_atom": 0, "magnetic_order": "antiferromagnetic"}, "notes_on_the_results": {"notes": ["As cut, the slab has an electric field inside, from a polar cut or from charge that passes between its sides, and it wasn't relaxed. Another termination of this face needn't have one. Such a field tilts a slab's levels, and makes its energy depend on its thickness. So its figures are unreliable, and none is given as a value.", "The remaining notes are on the crystal's structure and ground state.", "The ground state's band edges weren't searched for again with spin–orbit coupling, so its gap with that may be too wide."], "on_the_method": {"known_error": "None applies, since it gives no value."}}, "run_times": {"this_property": ["The learned potential PET-OMat, first guess at the structure, which DFT may not use (24 atoms): 12 s on 4 vCPUs (AMD EPYC).", "The learned potential PET-OMat, screening and relaxations of candidate slabs, 5 runs: from 64 s (at most 96 atoms, 1 face) to 5.8 min (at most 96 atoms, 13 faces) on 16 vCPUs (AMD EPYC), summing to 14 min.", "r²SCAN+rVV10 relaxation in a fixed cell, 3 runs (6 k-points, spin-polarised, cell with vacuum): from 4.2 min (48 atoms, 5 steps) to 12 min (72 atoms, 5 steps) on 16 vCPUs (AMD EPYC), summing to 22 min.", "r²SCAN+rVV10 relaxation in a fixed cell, 3 runs (72 atoms, spin-polarised, cell with vacuum): from 10 min (3 k-points, 6 steps) to 29 min (10 k-points, 4 steps) on 32 vCPUs, summing to 52 min.", "r²SCAN+rVV10 single point, 9 runs (spin-polarised): from 53 s (24 atoms, 40 k-points) to 29 min (72 atoms, 21 k-points, cell with vacuum) on 16 vCPUs (AMD EPYC), summing to 73 min.", "r²SCAN+rVV10 single point, 6 runs (spin-polarised): from 13 min (24 atoms, 357 k-points) to 79 min (120 atoms, 21 k-points, cell with vacuum) on 32 vCPUs, summing to 3.7 h.", "r²SCAN+rVV10 single point with band energies, 3 runs (spin-polarised): from 32 s (24 atoms, 8 k-points, bands at 1 k-point) to 18 min (72 atoms, 12 k-points, bands at 14 k-points, cell with vacuum) on 16 vCPUs (AMD EPYC), summing to 19 min.", "HSE06 single point with band energies, 2 runs (24 atoms, 8 k-points, bands at 1 k-point, spin-polarised): 27 to 39 min each on 32 vCPUs (AMD EPYC).", "PBEsol+U single point, 2 runs (24 atoms, 4 k-points, spin-polarised): 45 s to 6.2 min each on 4 vCPUs (AMD EPYC).", "PBEsol+U search for the lowest filling of the orbitals (24 atoms, 4 k-points, spin-polarised, light settings): 9.8 min on 4 vCPUs (AMD EPYC).", "HSE06 single point, with its SCF unconverged, 2 runs (48 atoms, 4 k-points, spin-polarised, cell with vacuum): 17 to 50 min each on 32 vCPUs.", "Together these used 253 vCPU-hours.", "These runs were for 5 cuts of its faces together."]}}